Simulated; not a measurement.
{"formula": "FeIrAl2", "space_group": "P4/mmm", "property": "electric field gradients and quadrupole couplings", "method": {"name": "r²SCAN", "program": "dft", "known_error": "These runs use the DFT code's usual PAW data, as the ground state did."}, "notes": ["The gradients are for atoms at rest. Vzz is the tensor's principal value of largest size. A coupling is the size of eQVzz/h, for the isotope's tabulated quadrupole moment Q (Stone, IAEA, INDC(NDS)-0833, 2021).", "Spin–orbit coupling is left out, which can move the gradients at and beside Ir. In our tests it moved some heavy elements' by next to nothing, and Bi's in Bi₂Se₃ by over half.", "The gradients are those of the magnetic state, whose order, uneven filling of the orbitals or slight distortion can give a site a gradient or an asymmetry that the structure's symmetry forbids. Where it makes a site's atoms differ, the largest is given. An NQR line leaves out the hyperfine field of that order, which would split it.", "The remaining notes are on the crystal's structure and ground state.", "r²SCAN puts the magnetic metals Cr, Fe and Co too low in energy beside many of their compounds, so one that has been made can seem unstable, most of all where that element is among its competing phases.", "r²SCAN can give a metal moments that are too large, or that the real one lacks, and can choose the wrong order."], "caution": "Some of these results are doubtful; see the notes after them.", "structure": {"cell": {"a": 2.892, "c": 6.258}, "sites": [["Fe", "1a", 0, 0, 0], ["Ir", "1b", 0, 0, 0.5], ["Al", "2h", 0.5, 0.5, 0.2498]], "relaxed_in": "r²SCAN", "starting_structure": "a calculated one from the Alexandria database"}, "values": {"sites": {"Fe": {"Vzz_1e21_V_per_m2": -4.96, "asymmetry": 0.0}, "Ir": {"Vzz_1e21_V_per_m2": 15.0, "asymmetry": 0.0, "Vzz_axis": "along c", "isotope": "191Ir", "quadrupole_coupling_size_MHz": 296, "highest_NQR_line_MHz": 148}, "Al": {"Vzz_1e21_V_per_m2": -0.63, "asymmetry": 0.0, "isotope": "27Al", "quadrupole_coupling_size_MHz": 2.23, "highest_NQR_line_MHz": 0.669}}}, "ground_state": {"method": "r²SCAN", "program": "dft", "energy_above_hull_meV_per_atom": 61, "magnetic_order": "antiferromagnetic"}, "notes_on_the_results": {"notes": ["By Löwdin's projections in the DFT code, Ir's d orbitals hold 8.22 electrons, and dxy + dx²−y² − (dxz + dyz)/2 − dz² is −0.07, with z along the axis of Vzz. These counts move charge from anions to cations, so they compare only between sites with like neighbours, and to about 0.03 electron. A positive imbalance makes Vzz more positive, but uneven p orbitals, which aren't counted, often outweigh it.", "The gradient at Ir is less sure than the known error says.", "At Fe and Al, a coarser mesh of k-points may change the gradient by up to a quarter, or by 0.04 × 10²¹ V/m² where it is small."]}, "run_times": {"this_property": ["r²SCAN single point with electric field gradients (8 atoms, 3,528 k-points, spin-polarised): 74 s on 4 vCPUs (Intel Xeon).", "r²SCAN single point with electric field gradients on a coarser k-mesh as a check (8 atoms, 1,694 k-points, spin-polarised): 55 s on 4 vCPUs (Intel Xeon).", "r²SCAN single point (8 atoms, 810 k-points, spin-polarised): 40 s on 4 vCPUs (AMD EPYC).", "Together these used 11 vCPU-minutes."]}}